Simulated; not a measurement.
{"formula": "Ga4Sb3As", "space_group": "I-42m", "property": "point defect", "of": {"defect": "O on As's site"}, "method": {"name": "r²SCAN+rVV10 supercell at one k-point, searched from several starting structures in PBEsol, corrected for its size, and set against HSE06's band edges", "program": "VASP 6.6.1, with our DFT code for the band edges and the permittivity, and pydefect 0.10.1 for the correction", "known_error": "Twenty donors' levels were 0.15 eV from measured ones on average, but the seven deeper than 0.1 eV were 0.4 off and the worst 1.4; formation energies were 0.5 eV off for Schottky and Frenkel pairs, nearly all in halides, and a like calculation of neutral oxygen vacancies was 0.8 eV off."}, "notes": ["Charges from +1 to −3 were calculated, in a supercell of 48 atoms whose images lie 11.2 Å apart. There, at one mean-value k-point, away from Γ, VASP relaxed 18 defect structures with PBEsol, and then, with r²SCAN+rVV10, the best at each charge that the defect held. A relaxation stops, often at its first step in the second functional, once it is predicted to gain under 4 meV more in the first or 8 meV in the second, and that gain is counted. One that runs out of steps may have up to 50 meV left. The size correction (after Kumagai and Oba) uses a static permittivity of 14.6, from our DFT code's perturbation theory with r²SCAN. That functional gives this crystal a direct gap of only 0.52 eV, so the permittivity is a rough one, from a coarse k-mesh that avoids the points of high symmetry.", "O₂ is taken as no richer than at 1000 K and 1 bar, and all else is at 0 K.", "Only the nearest neighbours are listed, so longer bonds may be left out.", "The remaining notes are on the crystal's structure and ground state.", "Without spin–orbit coupling, a narrow gap in r²SCAN+rVV10 of a compound of Sb, Te, Hg or Tl can be too wide as well as too narrow.", "With spin–orbit coupling a gap in r²SCAN+rVV10 is usually too narrow, so it needn't be nearer the real one than the gap without."], "caution": "Some of these results are doubtful; see the notes after them.", "structure": {"cell": {"a": 5.991, "c": 11.97}, "sites": [["Ga", "8i", 0.2371, 0.2371, 0.3794], ["Sb", "2a", 0, 0, 0], ["Sb", "4d", 0, 0.5, 0.25], ["As", "2b", 0, 0, 0.5]], "relaxed_in": "r²SCAN+rVV10", "starting_structure": "a calculated one from the Open Quantum Materials Database"}, "values": {"host_band_gap_eV": 0.87, "stable_charges": null, "transition_levels": [{"charges": "0/-1", "above_valence_band_eV": null, "below_conduction_band_eV": null}], "formation_energy_with_fermi_level_at_valence_band_top_eV": {"0": null, "-1": 2.7, "-2": 3.9, "-3": 5.14}, "formation_energy_with_fermi_level_in_mid_gap_eV": null, "growth_for_these_energies": {"favours_the_defect": "most", "chemical_potentials_from_elements_at_0_K_eV": {"O": -3.59, "As": -0.88}, "in_equilibrium_with": ["the phases into which the crystal would decompose, in its place", "solid GaSb from the Materials Project", "solid GaO from our own calculations"]}}, "ground_state": {"method": "r²SCAN+rVV10", "program": "our DFT code", "energy_above_hull_meV_per_atom": 15, "magnetic_order": "none"}, "notes_on_the_results": {"notes": ["Aligned by the mean electrostatic potential, HSE06's valence-band top lies 0.14 eV below r²SCAN+rVV10's, and its conduction-band bottom 0.23 eV above r²SCAN+rVV10's, whose gap is 0.50 eV with the supercell's settings. These values leave out spin–orbit coupling, which narrows the ground state's gap by 0.19 eV. Unless it is said below, a deep level stays put while those edges move, so its depth changes by that edge's shift.", "At a charge of −1, it has 3 Ga at 1.95 to 2.03 Å, where As had 4 Ga at 2.47 Å (of which 1 Ga is now 3.18 Å away), and lies 0.9 Å off the site, and one Ga atom has moved 1.2 Å towards the defect's site.", "At a charge of −3 it or the atoms near it can rearrange, but the best such structure that was found misses being stable by 0.69 eV where it comes nearest: it has 3 Ga at 1.91 to 2.04 Å, where As had 4 Ga at 2.47 Å (of which 1 Ga is now 3.21 Å away), and lies 1.1 Å off the site, and one Ga atom has moved 1.3 Å towards the defect's site.", "These energies put the crystal 15 meV per atom above its competing phases of other formulas, which is within the functional's error, so it is taken as level with them, which narrows the chemical potentials' range or fixes them.", "These further numbers aren't settled. A state at a charge of +1 isn't counted, since a carrier is too loosely held for this method to be trusted on its energy. If it is counted, then by r²SCAN+rVV10's own states, at +1, 0, −1, −2 and −3, (+1/−1) lies 0.07 eV above the valence-band top. A carrier in a wide orbital is counted from its band edge there, and moves with it from r²SCAN to HSE06. The energy of so spread a hole depends on the cell. At its one k-point, the perfect crystal's highest filled level lies 0.20 eV below the valence-band top.", "By a count of its electrons it could be a donor, but no run at a positive charge gave a state that is counted. r²SCAN's valence band lies above HSE06's, and may cover a donor level. So any level near that band may be wrong, and a positive charge may be stable. The hole at a charge of 0 may then be deep, so that charge's energy and levels aren't settled. That charge may be the lowest in mid-gap, so the energy there isn't settled.", "These numbers aren't settled, and are only for information. The charges that came out stable are 0 and −1. With the Fermi level at the valence-band top, the formation energy came out at 2.68 eV at a charge of 0. Counted from the valence-band top, the runs put the level (0/−1) at 0.02 eV. In mid-gap the formation energy came out at 2.26 eV."]}, "run_times": {"this_property": ["Our DFT code, r²SCAN single point, 2 runs (8 atoms): 8 s (75 k-points) and 8 s (200 k-points) on 4 vCPUs (Intel Xeon 6975P-C).", "Our DFT code, r²SCAN single point with band energies, 3 runs (8 atoms): from 7 s (147 k-points, bands at 3 k-points) to 19 s (147 k-points, bands at 70 k-points) on 4 vCPUs, summing to 34 s.", "Our DFT code, HSE06 single point with band energies (8 atoms, 75 k-points, bands at 1 k-point): 43 s on 16 vCPUs (AMD EPYC).", "Our DFT code, r²SCAN DFPT permittivity and Born charges with their ground state (8 atoms, 75 k-points): 12 min on 4 vCPUs (AMD EPYC).", "Our DFT code, r²SCAN DFPT Γ-point phonons with their ground state (8 atoms, 75 k-points): 5.8 min on 16 vCPUs (AMD EPYC).", "pydefect, finite-size charge corrections, 19 runs: 2 s each on 4 vCPUs, summing to 38 s.", "Its runs, timed or not, include those on the perfect crystal, and any on an element, but not those behind its hull of competing phases."]}}